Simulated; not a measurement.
{"formula": "TiO2", "space_group": "Pbca", "property": "point defect", "of": {"defect": "interstitial O"}, "method": {"name": "HSE06 supercell at one k-point, with the atoms held where r²SCAN left them after a search in PBEsol, and corrected for its size", "program": "VASP 6.6.1, with our DFT code for the band gap and the permittivities, and pydefect 0.10.1 for the correction", "known_error": "This sort of defect wasn't checked systematically, but donors' levels deeper than 0.1 eV were 0.3 eV from measured ones on average, and anion vacancies' 0.5 eV."}, "notes": ["Charges from +4 to −2 were calculated, in a supercell of 96 atoms whose images lie 10.7 Å apart. There, at one mean-value k-point, away from Γ, VASP relaxed 28 defect structures with PBEsol, and then, with r²SCAN, the best at each charge that the defect held. A relaxation stops, often at its first step in the second functional, once it is predicted to gain under 4 meV more in the first or 8 meV in the second, and that gain is counted. One that runs out of steps may have up to 50 meV left. The size correction (after Kumagai and Oba) uses a static permittivity of 51 to 78 by axis.", "Each charge's spin was chosen in PBEsol, at a k-point that splits degenerate levels, so a higher one may be the true one. Only its likeliest places were calculated, so a lower one may have been missed. Only the nearest neighbours are listed, so longer bonds may be left out.", "In such a compound of Ti, HSE06's gap may be too wide as well as too narrow, and the levels' depths err with it.", "The remaining notes are on the crystal's structure and ground state.", "The gap in r²SCAN is typically 20 to 30% too narrow, by our tests."], "caution": "Some of these results are doubtful; see the notes after them.", "values": {"host_band_gap_eV": 3.87, "stable_charges": [3, 2, 0, -2], "transition_levels": [{"charges": "+3/+2", "above_valence_band_eV": 0.8, "below_conduction_band_eV": 3.07}, {"charges": "+2/0", "above_valence_band_eV": 1.28, "below_conduction_band_eV": 2.59}, {"charges": "0/-2", "above_valence_band_eV": 2.71, "below_conduction_band_eV": 1.16}]}, "structure": {"cell": {"a": 5.135, "b": 9.189, "c": 5.454}, "sites": [["Ti", "8c", 0.1382, 0.129, 0.0944], ["O", "8c", 0.0353, 0.7302, 0.11], ["O", "8c", 0.1829, 0.5103, 0.3511]], "relaxed_in": "r²SCAN", "starting_structure": "a measured one from the Crystallography Open Database"}, "ground_state": {"method": "r²SCAN", "program": "our DFT code", "energy_above_hull_meV_per_atom": 0, "magnetic_order": "none"}, "notes_on_the_results": {"notes": ["VASP then ran HSE06 on seven of the defect's structures and on the perfect cell, with the atoms held. Those are the states that were stable in r²SCAN or might become so, and the hybrid hasn't tested any other charge. The valence-band top is the perfect cell's highest level, moved by r²SCAN's step from its k-point to the true top, and the gap of 3.9 eV is HSE06's by our DFT code.", "As the Fermi level rises through the gap, the defect's charge goes from +3 to +2, then 0, then −2. (+3/+2) lies 0.80 eV above the valence-band top and 3.07 eV below the conduction-band bottom. (+2/0) lies 1.28 eV above the valence-band top and 2.59 eV below the conduction-band bottom. It takes more than one electron at once (negative U), and there the charge +1 lies 0.22 eV higher. (0/−2) lies 2.71 eV above the valence-band top and 1.16 eV below the conduction-band bottom. It takes more than one electron at once (negative U), and there the charge −1 lies 1.09 eV higher.", "Counting from the valence-band top, the study from r²SCAN's energies, in the same gap, has (+4/+3) at 0.42 eV; (+3/+2) at 0.85 eV; (+2/0) at 1.11 eV; (0/−2) at 2.50 eV.", "At a charge of −2, it has 3 Ti at 1.94 to 2.02 Å and 3 O at 2.16 to 2.21 Å. At a charge of 0, it has 1 O at 1.48 Å. At a charge of +2, it has 2 O at 1.48 Å. At a charge of +3, with one unpaired electron and 76% of the atoms' spin on three O, it has 2 O at 1.38 Å.", "At a charge of +4, HSE06 leaves a force of 1.8 eV/Å, net of any in the perfect cell, on an atom of a localised state that misses being stable by 0.28 eV, so that state might gain up to some tenths of an eV by relaxing.", "Not every starting structure settled in the search for a distortion that traps a hole at a charge of −2, so a lower state at a charge of −1 may have been missed.", "Another form of this crystal is 5 meV per atom lower, so this one may be unstable to a distortion that this supercell can't hold."]}, "run_times": {"this_property": ["Our DFT code, r²SCAN single point (24 atoms, 36 k-points): 10 s on 4 vCPUs (AMD EPYC).", "Our DFT code, HSE06 single point with band energies (24 atoms, 54 k-points, bands at 1 k-point): 77 s on 16 vCPUs (AMD EPYC).", "Our DFT code, r²SCAN single point with band energies (24 atoms, 72 k-points, bands at 4 k-points): 15 s on 4 vCPUs (AMD EPYC).", "Our DFT code, r²SCAN DFPT Γ-point phonons, permittivity and Born charges with their ground state (24 atoms, 72 k-points, further k-points of its own for the field's response): 79 s on 16 vCPUs (AMD EPYC).", "pydefect, finite-size charge corrections, 41 runs: 1 to 7 s each on 4 vCPUs, summing to 1.7 min.", "Its runs, timed or not, include those on the perfect crystal, and the semilocal search for the defect's structures."]}}